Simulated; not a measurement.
{"formula": "Ga", "space_group": "Cmcm", "property": "orbital make-up of the electronic states", "method": {"name": "r²SCAN, with Löwdin's projections of the states", "program": "our DFT code", "known_error": "In our tests on 61 crystals, our DFT code and VASP agreed within 0.05 eV on a centre and 1 point on a share nine times in ten, but another choice of orbitals often changes a share by 10 to 60% of itself, and typically moves a centre by 0.1 eV, or by 0.3 for an early metal's d and 0.7 for a metal's p."}, "notes": ["Our DFT code projects the states on free atoms' orbitals, made orthogonal by Löwdin's method, and our own script averages over energy, so counts and shares are approximate.", "A shell's centre is the mean energy of the middle 80% of its filled states, over all its element's atoms, and its marks are the means around their 10% and 90% points. Its count includes its share of the bonds, so a formally empty shell has one too.", "Energies are from the Fermi level, and states are counted down to −17 eV. A shell may have gaps between its marks, so its centre is a mean and needn't be a level. Weight in a distant band can pull a mark far out, and the centre too.", "Densities of states are of both spins, and are converged to about 5%, except beside narrow peaks and in dips. Those at the Fermi level are averaged over about 0.1 eV, so beside a steep edge they take in its tail.", "The rest of the states lies in shells that aren't named, such as most elements' outer s, or in no orbital, as between the atoms.", "The remaining notes are on the crystal's structure and ground state.", "A real form can lie above another if it is made at high pressure or temperature. DFT can also misrank two forms, as r²SCAN puts rutile above anatase, and hcp Co above bcc."], "caution": "The crystal's structure or ground state is in some doubt; see the notes after the results.", "values": {"filled_shells": {"Ga 4s": {"electrons_per_atom": 1.1, "centre_eV": -5.74, "lower_mark_eV": -10.2, "upper_mark_eV": -1.4}, "Ga 4p": {"electrons_per_atom": 1.8, "centre_eV": -4.25, "lower_mark_eV": -9.4, "upper_mark_eV": -0.8}}, "states_at_the_fermi_level_per_eV_per_atom": 0.31, "mean_states_per_eV_per_atom_in_ranges_from_the_fermi_level": {"−1.5 to 0 eV": 0.34, "−0.3 to 0 eV": 0.3, "0 to 0.3 eV": 0.32, "0 to 1.5 eV": 0.37}, "shares_at_the_fermi_level_percent": {"Ga 4p": 72, "Ga 4s": 26, "the rest": 2}, "states_at_the_fermi_level_per_eV_per_atom_of_its_element": {"Ga 4s": 0.079, "Ga 4p": 0.22}}, "structure": {"cell": {"a": 2.74, "b": 7.944, "c": 3.332}, "sites": [["Ga", "4c", 0, 0.1338, 0.25]], "relaxed_in": "r²SCAN", "starting_structure": "a measured one from the Crystallography Open Database"}, "ground_state": {"method": "r²SCAN", "program": "our DFT code", "energy_above_hull_meV_per_atom": 81, "magnetic_order": "none"}, "notes_on_the_results": {"notes": ["Within 1.5 eV of the Fermi level the density of states, per eV and atom and averaged over about 0.1 eV, is highest (0.41) at the lower end of that range. Within 1.5 eV of the Fermi level it is lowest (0.30) at −0.50 eV.", "The remaining notes are on the crystal's structure and ground state.", "The crystal's relaxation began in space group C2/c with 2 atoms in the primitive cell, and ended within 0.03 Å of the higher symmetry of space group Cmcm.", "Another structure of this formula, a measured one (COD 9008085) in space group Cmce, lies 80 meV per atom below the crystal."]}, "run_times": {"this_property": ["Our DFT code, r²SCAN single point with density of states (2 atoms, 2,156 k-points, 12,500-point k-mesh for the density of states): 18 s on 4 vCPUs (AMD EPYC)."]}}